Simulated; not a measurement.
{"formula": "BaPdIn2Si", "space_group": "I4mm", "property": "relaxed structure and formation energy", "method": {"name": "r²SCAN", "program": "dft", "known_error": "On alloys and other crystals with few anions or none in our tests, it missed measured formation enthalpies by 0.05 eV per atom and volumes by 1.5% on average. Its competing phases and elements may have used any of our builds. Put on one zero, their energies agreed within 0.13 meV per atom in nine of ten, but about one magnetic run in fifty ended in another state."}, "notes": ["A learned potential took the relaxation's first steps, and DFT finished it. No distortion of lower symmetry was looked for, except any that an order of spins or orbitals brings, so the crystal may be unstable against one.", "The hull is built from a list of measured and predicted phases of these elements, in the same method. Most of those were relaxed by a learned potential and then loosely by DFT, which in a few left the potential's cell as it was.", "In our tests the cohesive energies of 22 transition metals missed by 0.4 eV per atom on average, and a compound carries its elements' errors in proportion.", "The states at the Fermi level are averaged over about 0.1 eV.", "Our list of phases has no other structure of this formula, so none was compared."], "values": {"formation_energy_eV_per_atom": -0.586, "energy_above_hull_meV_per_atom": 56, "cohesive_energy_eV_per_atom": 3.71, "band_gap_eV": 0.0, "states_at_fermi_level_per_eV_per_atom": 0.42, "unenhanced_sommerfeld_coefficient_mJ_per_K2_per_mol_of_atoms": 1.0, "density_g_per_cm3": 6.81, "volume_Å3_per_atom": 24.44, "magnetic_order": "none", "dimensions_of_bonding": 3, "is_polar": true, "nearest_neighbours_Å": {"Pd–Si": 2.42, "Pd–In": 2.76, "Ba–Si": 3.43}, "neighbours": {"Ba": "4 Si at 3.43 Å, 4 Pd at 3.55 Å and 8 In (4 at 3.65 and 4 at 3.70 Å)", "Pd": "1 Si at 2.42 Å, 4 In at 2.76 Å and 4 Ba at 3.55 Å", "In": "2 Pd at 2.76 Å, 2 Si at 2.93 Å, 4 In at 3.27 Å and 4 Ba (2 at 3.65 and 2 at 3.70 Å) [distorted cuboctahedron]", "Si": "1 Pd at 2.42 Å, 4 In at 2.93 Å and 4 Ba at 3.43 Å"}, "lowest_mixture_of_other_formulas": [{"formula": "BaIn4", "space_group": "I4/mmm", "share_of_atoms": 0.5, "formation_energy_eV_per_atom": -0.513, "structure_is_from": "the Materials Project"}, {"formula": "BaPd2Si2", "space_group": "C2/c", "share_of_atoms": 0.5, "formation_energy_eV_per_atom": -0.771, "structure_is_by_analogy": true}], "energy_above_that_mixture_meV_per_atom": 56}, "structure": {"cell": {"a": 4.62, "c": 11.453}, "sites": [["Ba", "2a", 0, 0, 0], ["Pd", "2a", 0, 0, 0.3788], ["In", "4b", 0, 0.5, 0.2473], ["Si", "2a", 0, 0, 0.5905]], "relaxed_in": "r²SCAN", "before_relaxation": {"source": "a calculated one from the Open Quantum Materials Database", "space_group": "I4mm", "cell": {"a": 4.65, "c": 11.434}, "sites": [["Ba", "2a", 0, 0, 0], ["Pd", "2a", 0, 0, 0.3789], ["In", "4b", 0, 0.5, 0.2468], ["Si", "2a", 0, 0, 0.5898]]}}, "notes_on_the_results": {"notes": ["The formation energy is relative to bcc Ba, fcc Pd (ferromagnetic in r²SCAN, unlike the real metal; the moments lower that metal by about 10 meV per Pd atom), tetragonal In and diamond Si.", "No moments survive from a start with parallel spins."]}, "run_times": {"relaxation_and_ground_state": ["The learned potential PET-MAD, first guess at the structure, which DFT may not use (5 atoms): 17 s on 4 vCPUs (AMD EPYC).", "r²SCAN single point, 4 runs (5 atoms): from 7 s (243 k-points, light settings) to 17 s (864 k-points) on 4 vCPUs, summing to 46 s.", "r²SCAN relaxation (5 atoms, 400 k-points, 5 steps): 32 s on 4 vCPUs (Intel Xeon).", "r²SCAN relaxation (5 atoms, 864 k-points, 4 steps): 7 s on 16 vCPUs (AMD EPYC).", "r²SCAN single point with band energies (5 atoms, 400 k-points, bands at 153 k-points): 57 s on 4 vCPUs (Intel Xeon).", "Together these used 12 vCPU-minutes."]}}